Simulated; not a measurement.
{"formula": "SrMn2(P2O7)2", "space_group": "P-1", "property": "infrared spectrum", "method": {"name": "r²SCAN+U (U = 1.7 eV on Mn), from the harmonic vibrations at Γ and the Born charges, with those charges from Berry phases, and with the electronic permittivity in HSE06", "program": "dft", "known_error": "In our tests of r²SCAN on 200 measured infrared and Raman lines of 41 crystals, half of the frequencies were within 1.6% and nine in ten within 7%, soft ones worst, but no intensity was compared with a measurement; none of those tests was on a magnet."}, "notes": ["In our tests HSE06's electronic permittivity was 5% below the measured one in MnO, and 7 to 25% below PBEsol+U's in four oxides.", "By symmetry, the optical modes are 27Ag, seen in Raman spectra alone; and 33Au, seen in infrared spectra alone.", "Only a few kinds of bond are examined in naming a mode's motion, so it may also stretch others.", "The lines are at their harmonic, transverse frequencies. Stability away from Γ wasn't calculated. Intensities are areas, averaged over directions and for a mole of the formula as it's written. A relative one has the largest as 100, and is null where symmetry forbids the line. Only the main shares of the kinetic energy are given.", "The remaining notes are on the crystal's structure and ground state.", "In our tests on oxides, the gap in r²SCAN with a U missed measured ones by 0.5 eV on average, and was about as often too wide as too narrow.", "r²SCAN+U can choose the wrong magnetic order, or give one to a crystal that really has none."], "caution": "Some of these results are doubtful; see the notes after them.", "structure": {"cell": {"a": 4.778, "b": 7.193, "c": 7.953, "alpha": 87.02, "beta": 85.25, "gamma": 71.02}, "sites": [["Sr", "1a", 0, 0, 0], ["Mn", "1b", 0, 0, 0.5], ["Mn", "1e", 0.5, 0.5, 0], ["P", "2i", 0.0284, 0.3776, 0.2411], ["P", "2i", 0.3933, 0.2249, 0.7043], ["O", "2i", 0.0975, 0.1877, 0.342], ["O", "2i", 0.1164, 0.6459, 0.9194], ["O", "2i", 0.1874, 0.1026, 0.7122], ["O", "2i", 0.2007, 0.4503, 0.6556], ["O", "2i", 0.3114, 0.4281, 0.1991], ["O", "2i", 0.3731, 0.8162, 0.4424], ["O", "2i", 0.4883, 0.7757, 0.1228]], "relaxed_in": "r²SCAN+U (U = 1.7 eV on Mn)", "starting_structure": "a guess, made by putting other elements into another crystal's structure, and relaxing or resizing it with learned potentials"}, "values": {"infrared_active_lines": 33, "strongest_line_cm-1": 933, "its_intensity_km_per_mol": 2650, "total_intensity_km_per_mol": 19263, "highest_polar_longitudinal_frequency_cm-1": 1262, "lines": [{"frequency_cm-1": 73, "symmetry": "Au", "relative_intensity": 3, "raman_active": false, "kinetic_energy": "Sr 70%, O 20%"}, {"frequency_cm-1": 92, "symmetry": "Au", "relative_intensity": 2, "raman_active": false, "kinetic_energy": "Sr 59%, O 24%"}, {"frequency_cm-1": 98, "symmetry": "Ag", "relative_intensity": null, "raman_active": true, "kinetic_energy": "O 76%, P 24%"}, {"frequency_cm-1": 124, "symmetry": "Ag", "relative_intensity": null, "raman_active": true, "kinetic_energy": "O 87%"}, {"frequency_cm-1": 125, "symmetry": "Au", "relative_intensity": 0, "raman_active": false, "kinetic_energy": "O 54%, Sr 21%, Mn 17%"}, {"frequency_cm-1": 127, "symmetry": "Au", "relative_intensity": 2, "raman_active": false, "kinetic_energy": "Sr 42%, O 30%, Mn 22%"}, {"frequency_cm-1": 141, "symmetry": "Ag", "relative_intensity": null, "raman_active": true, "kinetic_energy": "O 84%, P 16%"}, {"frequency_cm-1": 170, "symmetry": "Ag", "relative_intensity": null, "raman_active": true, "kinetic_energy": "O 84%, P 16%"}, {"frequency_cm-1": 170, "symmetry": "Au", "relative_intensity": 0, "raman_active": false, "kinetic_energy": "Mn 46%, O 42%"}, {"frequency_cm-1": 188, "symmetry": "Au", "relative_intensity": 4, "raman_active": false, "kinetic_energy": "O 59%, Sr 18%"}, {"frequency_cm-1": 193, "symmetry": "Ag", "relative_intensity": null, "raman_active": true, "kinetic_energy": "O 77%, P 23%", "motion": "shifts P₂O₇ groups"}, {"frequency_cm-1": 204, "symmetry": "Ag", "relative_intensity": null, "raman_active": true, "kinetic_energy": "O 77%, P 23%"}, {"frequency_cm-1": 207, "symmetry": "Au", "relative_intensity": 18, "raman_active": false, "kinetic_energy": "Mn 46%, O 42%"}, {"frequency_cm-1": 210, "symmetry": "Au", "relative_intensity": 2, "raman_active": false, "kinetic_energy": "O 74%, Mn 21%"}, {"frequency_cm-1": 217, "symmetry": "Au", "relative_intensity": 3, "raman_active": false, "kinetic_energy": "O 59%, Mn 26%"}, {"frequency_cm-1": 227, "symmetry": "Ag", "relative_intensity": null, "raman_active": true, "kinetic_energy": "O 83%, P 17%", "motion": "bends P₂O₇ groups"}, {"frequency_cm-1": 231, "symmetry": "Au", "relative_intensity": 4, "raman_active": false, "kinetic_energy": "O 71%", "motion": "bends P₂O₇ groups"}, {"frequency_cm-1": 244, "symmetry": "Ag", "relative_intensity": null, "raman_active": true, "kinetic_energy": "O 89%", "motion": "bends P₂O₇ groups"}, {"frequency_cm-1": 247, "symmetry": "Au", "relative_intensity": 0, "raman_active": false, "kinetic_energy": "O 56%, Mn 30%"}, {"frequency_cm-1": 261, "symmetry": "Au", "relative_intensity": 9, "raman_active": false, "kinetic_energy": "O 55%, Mn 38%"}, {"frequency_cm-1": 304, "symmetry": "Au", "relative_intensity": 8, "raman_active": false, "kinetic_energy": "O 51%, Mn 42%"}, {"frequency_cm-1": 308, "symmetry": "Ag", "relative_intensity": null, "raman_active": true, "kinetic_energy": "O 89%"}, {"frequency_cm-1": 319, "symmetry": "Au", "relative_intensity": 4, "raman_active": false, "kinetic_energy": "O 68%, Mn 26%", "motion": "bends P₂O₇ groups"}, {"frequency_cm-1": 347, "symmetry": "Ag", "relative_intensity": null, "raman_active": true, "kinetic_energy": "O 85%, P 15%", "motion": "bends P₂O₇ groups"}, {"frequency_cm-1": 359, "symmetry": "Au", "relative_intensity": 17, "raman_active": false, "kinetic_energy": "O 62%, Mn 27%", "motion": "bends P₂O₇ groups"}, {"frequency_cm-1": 365, "symmetry": "Au", "relative_intensity": 12, "raman_active": false, "kinetic_energy": "O 51%, Mn 40%"}, {"frequency_cm-1": 387, "symmetry": "Ag", "relative_intensity": null, "raman_active": true, "kinetic_energy": "O 82%, P 18%", "motion": "bends P₂O₇ groups"}, {"frequency_cm-1": 410, "symmetry": "Au", "relative_intensity": 2, "raman_active": false, "kinetic_energy": "O 83%", "motion": "bends P₂O₇ groups"}, {"frequency_cm-1": 419, "symmetry": "Ag", "relative_intensity": null, "raman_active": true, "kinetic_energy": "O 95%", "motion": "bends P₂O₇ groups"}, {"frequency_cm-1": 448, "symmetry": "Au", "relative_intensity": 15, "raman_active": false, "kinetic_energy": "O 63%, Mn 24%", "motion": "bends P₂O₇ groups"}, {"frequency_cm-1": 453, "symmetry": "Ag", "relative_intensity": null, "raman_active": true, "kinetic_energy": "O 96%", "motion": "bends P₂O₇ groups"}, {"frequency_cm-1": 466, "symmetry": "Au", "relative_intensity": 13, "raman_active": false, "kinetic_energy": "O 87%", "motion": "bends P₂O₇ groups"}, {"frequency_cm-1": 481, "symmetry": "Ag", "relative_intensity": null, "raman_active": true, "kinetic_energy": "O 77%, P 23%", "motion": "bends P₂O₇ groups"}, {"frequency_cm-1": 483, "symmetry": "Au", "relative_intensity": 7, "raman_active": false, "kinetic_energy": "O 71%, P 23%", "motion": "bends P₂O₇ groups"}, {"frequency_cm-1": 509, "symmetry": "Ag", "relative_intensity": null, "raman_active": true, "kinetic_energy": "O 74%, P 26%", "motion": "bends P₂O₇ groups"}, {"frequency_cm-1": 519, "symmetry": "Au", "relative_intensity": 11, "raman_active": false, "kinetic_energy": "O 70%, P 23%", "motion": "bends P₂O₇ groups"}, {"frequency_cm-1": 521, "symmetry": "Ag", "relative_intensity": null, "raman_active": true, "kinetic_energy": "O 71%, P 29%", "motion": "bends P₂O₇ groups"}, {"frequency_cm-1": 546, "symmetry": "Au", "relative_intensity": 30, "raman_active": false, "kinetic_energy": "O 55%, P 30%, Mn 15%", "motion": "bends P₂O₇ groups"}, {"frequency_cm-1": 550, "symmetry": "Ag", "relative_intensity": null, "raman_active": true, "kinetic_energy": "O 82%, P 18%", "motion": "bends P₂O₇ groups"}, {"frequency_cm-1": 572, "symmetry": "Ag", "relative_intensity": null, "raman_active": true, "kinetic_energy": "O 72%, P 28%", "motion": "bends P₂O₇ groups"}, {"frequency_cm-1": 575, "symmetry": "Au", "relative_intensity": 0, "raman_active": false, "kinetic_energy": "O 67%, P 19%", "motion": "bends P₂O₇ groups"}, {"frequency_cm-1": 618, "symmetry": "Ag", "relative_intensity": null, "raman_active": true, "kinetic_energy": "O 73%, P 27%", "motion": "bends P₂O₇ groups"}, {"frequency_cm-1": 621, "symmetry": "Au", "relative_intensity": 9, "raman_active": false, "kinetic_energy": "O 61%, P 24%", "motion": "bends P₂O₇ groups"}, {"frequency_cm-1": 632, "symmetry": "Au", "relative_intensity": 15, "raman_active": false, "kinetic_energy": "O 66%, P 23%", "motion": "bends P₂O₇ groups"}, {"frequency_cm-1": 729, "symmetry": "Au", "relative_intensity": 7, "raman_active": false, "kinetic_energy": "P 57%, O 41%", "motion": "stretches P–O symmetrically"}, {"frequency_cm-1": 745, "symmetry": "Ag", "relative_intensity": null, "raman_active": true, "kinetic_energy": "P 51%, O 49%", "motion": "stretches P–O symmetrically"}, {"frequency_cm-1": 933, "symmetry": "Au", "relative_intensity": 100, "raman_active": false, "kinetic_energy": "O 81%, P 19%", "motion": "stretches P–O"}, {"frequency_cm-1": 934, "symmetry": "Ag", "relative_intensity": null, "raman_active": true, "kinetic_energy": "O 80%, P 20%", "motion": "stretches P–O"}, {"frequency_cm-1": 984, "symmetry": "Ag", "relative_intensity": null, "raman_active": true, "kinetic_energy": "O 68%, P 32%", "motion": "stretches P–O antisymmetrically"}, {"frequency_cm-1": 999, "symmetry": "Au", "relative_intensity": 96, "raman_active": false, "kinetic_energy": "O 69%, P 31%", "motion": "stretches P–O antisymmetrically"}, {"frequency_cm-1": 1034, "symmetry": "Au", "relative_intensity": 55, "raman_active": false, "kinetic_energy": "O 77%, P 22%", "motion": "stretches P–O"}, {"frequency_cm-1": 1042, "symmetry": "Ag", "relative_intensity": null, "raman_active": true, "kinetic_energy": "O 85%, P 15%", "motion": "stretches P–O"}, {"frequency_cm-1": 1064, "symmetry": "Au", "relative_intensity": 76, "raman_active": false, "kinetic_energy": "O 74%, P 26%", "motion": "stretches P–O"}, {"frequency_cm-1": 1075, "symmetry": "Ag", "relative_intensity": null, "raman_active": true, "kinetic_energy": "O 62%, P 38%", "motion": "stretches P–O antisymmetrically"}, {"frequency_cm-1": 1082, "symmetry": "Au", "relative_intensity": 44, "raman_active": false, "kinetic_energy": "O 66%, P 34%", "motion": "stretches P–O antisymmetrically"}, {"frequency_cm-1": 1101, "symmetry": "Ag", "relative_intensity": null, "raman_active": true, "kinetic_energy": "O 77%, P 23%", "motion": "stretches P–O"}, {"frequency_cm-1": 1108, "symmetry": "Au", "relative_intensity": 71, "raman_active": false, "kinetic_energy": "O 61%, P 39%", "motion": "stretches P–O antisymmetrically"}, {"frequency_cm-1": 1118, "symmetry": "Ag", "relative_intensity": null, "raman_active": true, "kinetic_energy": "O 61%, P 39%", "motion": "stretches P–O antisymmetrically"}, {"frequency_cm-1": 1144, "symmetry": "Au", "relative_intensity": 81, "raman_active": false, "kinetic_energy": "O 68%, P 32%", "motion": "stretches P–O"}, {"frequency_cm-1": 1222, "symmetry": "Ag", "relative_intensity": null, "raman_active": true, "kinetic_energy": "O 62%, P 38%", "motion": "stretches P–O antisymmetrically"}]}, "ground_state": {"method": "r²SCAN+U", "program": "dft", "energy_above_hull_meV_per_atom": 0, "magnetic_order": "antiferromagnetic"}, "notes_on_the_results": {"notes": ["The second strongest line, at 999 cm⁻¹, is 96% as strong as the strongest, so a small error could make them change places.", "The Born charges, as means over directions and each element's atoms, are 2.55 for Sr, 3.52 for Mn, 4.03 for P and −1.84 for O. A line's dipole needn't follow from the mean Born charges, since their principal values run from 2.62 to 4.25 for Mn, from 3.03 to 4.71 for P and from −3.64 to −0.90 for O."]}, "run_times": {"this_property": ["r²SCAN+U finite-difference Γ-point phonons with their ground state (42 atoms, 40 k-points, spin-polarised): 55 min on 16 vCPUs (AMD EPYC).", "r²SCAN+U single point with Berry-phase polarisation, 64 runs (42 atoms, 54 k-points, spin-polarised): 34 s to 3.6 min each on 16 vCPUs, summing to 65 min.", "HSE06 single point (42 atoms, 12 k-points, spin-polarised): 14 min on 16 vCPUs (AMD EPYC).", "HSE06 DFPT permittivity and Born charges with their ground state (42 atoms, 12 k-points, further k-points of its own for the field's response, spin-polarised): 11 min on 32 vCPUs (AMD EPYC).", "Together these used 41 vCPU-hours."]}}